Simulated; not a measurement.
{"formula": "Ti3AlN", "space_group": "C2/m", "property": "plasma frequency and Fermi velocity", "method": {"name": "r²SCAN", "program": "The DFT code and BoltzTraP2 26.3.1", "known_error": "In our tests on 28 metals, its plasma frequencies missed the measured ones by 13% in the median and were mostly too high, most of all in the magnets Fe and FeSn, at 1.7 and 2.6 times the measured."}, "notes": ["BoltzTraP2 interpolated the bands from 3032 irreducible k-points. The sums over the Fermi surface are at 300 K, without spin–orbit coupling. The plasma frequency is Drude's, unscreened. All electrons are taken to have one mean free path λ, which isn't calculated. Correlations that make electrons heavier are left out."], "caution": "The crystal's structure or ground state is in some doubt; see the notes after the results.", "structure": {"cell": {"a": 9.635, "b": 4.16, "c": 7.599, "beta": 113.77}, "sites": [["Ti", "4i", 0.109, 0, 0.1974], ["Ti", "4i", 0.1332, 0, 0.6659], ["Ti", "4i", 0.356, 0, 0.058], ["Al", "4i", 0.3917, 0, 0.5687], ["N", "4i", 0.1232, 0, 0.9319]], "relaxed_in": "r²SCAN", "starting_structure": "a calculated one from the Alexandria database"}, "values": {"plasma_frequency_eV": 2.01, "rms_fermi_velocity_1e5_m_per_s": 2.3, "resistivity_times_mean_free_path_1e-16_ohm_m2": 29.8, "lowest_plasma_frequency_eV": 1.75, "highest_plasma_frequency_eV": 2.3, "resistivity_times_mean_free_path_along_best_axis_1e-16_ohm_m2": 24.2, "resistivity_times_mean_free_path_along_worst_axis_1e-16_ohm_m2": 37.0}, "ground_state": {"method": "r²SCAN", "program": "dft", "energy_above_hull_meV_per_atom": 71, "magnetic_order": "none"}, "notes_on_the_results": {"notes": ["The plasma frequency is 2.30 eV at 12° from the normal to the ab plane, 1.94 along b and 1.75 at 12° from a, with a root mean square of 2.01. On their own k-mesh, these sums have 0.41 states per eV and atom at the Fermi level.", "The resistivity times λ is 24.2 × 10⁻¹⁶ Ω m² at 12° from c, 31.0 along b and 37.0 at 12° from the normal to the bc plane, with a harmonic mean of 29.8.", "The remaining notes are on the crystal's structure and ground state.", "The crystal lies 71 meV per atom above another structure of this formula, one built by analogy with a form of Hf₃AlN, in space group Cmcm.", "Another structure of this formula, one from the Materials Project in space group Pm-3m, lies 16 meV per atom below the crystal."]}, "run_times": {"this_property": ["r²SCAN single point with band energies, 8 runs (10 atoms, 360 k-points): from 8 s (bands at 418 k-points) to 23 s (bands at 1,516 k-points) on 16 vCPUs (AMD EPYC), summing to 2.1 min.", "BoltzTraP2, band interpolation and Boltzmann transport, 4 runs (10 atoms, 4 bands): from 3 s (164 irreducible k-points) to 51 s (3,032 irreducible k-points) on 4 vCPUs (AMD EPYC), summing to 63 s.", "Together these used 38 vCPU-minutes."]}}